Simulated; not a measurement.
{"formula": "PbTi3O7", "space_group": "P2_1/m", "property": "point defect", "of": {"defect": "interstitial H"}, "method": {"name": "r²SCAN supercell at one k-point, searched from several starting structures in PBEsol, corrected for its size, and set against HSE06's band edges", "program": "VASP 6.6.1, with our DFT code for the band edges and the permittivity, and pydefect 0.10.1 for the correction", "known_error": "Hydrogen's levels were 0.07 eV from measured ones on average in eight semiconductors, though in wide gaps it came out deep where a shallow state is also seen; formation energies were 0.5 eV off for Schottky and Frenkel pairs, nearly all in halides, and a like calculation of neutral oxygen vacancies was 0.8 eV off."}, "notes": ["Charges from +1 to −1 were calculated, in a supercell of 88 atoms whose images lie 10.1 Å apart. There, at one mean-value k-point, away from Γ, VASP relaxed eleven defect structures with PBEsol, and then, with r²SCAN, the best at each charge that the defect held. A relaxation stops, often at its first step in the second functional, once it is predicted to gain under 4 meV more in the first or 8 meV in the second, and that gain is counted. One that runs out of steps may have up to 50 meV left. The size correction (after Kumagai and Oba) uses a static permittivity of 32 to 65 by axis.", "The remaining notes are on the crystal's structure and ground state.", "The gap in r²SCAN is typically 20 to 30% too narrow, by our tests."], "caution": "Some of these results are doubtful; see the notes after them.", "values": {"host_band_gap_eV": 3.31, "stable_charges": [1, -1], "further_charges_may_be_stable": true, "transition_levels": [{"charges": "+1/-1", "above_valence_band_eV": 2.97, "below_conduction_band_eV": 0.34}], "formation_energy_with_fermi_level_at_valence_band_top_eV": {"+1": -1.25, "-1": 4.7}, "formation_energy_with_fermi_level_in_mid_gap_eV": 0.41, "growth_for_these_energies": {"favours_the_defect": "most", "chemical_potentials_from_elements_at_0_K_eV": {"H": -0.71}, "in_equilibrium_with": ["H₂ gas at 1000 K and 1 bar"]}}, "structure": {"cell": {"a": 6.608, "b": 3.805, "c": 10.756, "beta": 98.2}, "sites": [["Pb", "2e", 0.0043, 0.25, 0.1503], ["Ti", "2e", 0.2537, 0.25, 0.6553], ["Ti", "2e", 0.5516, 0.25, 0.8986], ["Ti", "2e", 0.6942, 0.25, 0.5653], ["O", "2e", 0.2505, 0.25, 0.8237], ["O", "2e", 0.3556, 0.25, 0.4788], ["O", "2e", 0.4739, 0.25, 0.0732], ["O", "2e", 0.566, 0.25, 0.7143], ["O", "2e", 0.7444, 0.25, 0.383], ["O", "2e", 0.8324, 0.25, 0.9443], ["O", "2e", 0.9552, 0.25, 0.6291]], "relaxed_in": "r²SCAN", "starting_structure": "a calculated one from the Materials Project"}, "ground_state": {"method": "r²SCAN", "program": "our DFT code", "energy_above_hull_meV_per_atom": 0, "magnetic_order": "none"}, "notes_on_the_results": {"notes": ["Aligned by the mean electrostatic potential, HSE06's valence-band top lies 0.42 eV below r²SCAN's, and its conduction-band bottom 0.55 eV above r²SCAN's, whose gap is 2.35 eV with the supercell's settings. These values leave out spin–orbit coupling, which hardly changes the ground state's gap. Unless it is said below, a deep level stays put while those edges move, so its depth changes by that edge's shift.", "The level (+1/−1) takes more than one electron at once, but there the charge 0 lies 0.07 eV higher with its electron self-trapped (and its self-interaction taken out), so near that a negative U isn't shown.", "At a charge of +1, it has 1 O at 0.98 Å. At a charge of −1, it has 1 Ti at 1.72 Å.", "The following capture's numbers are only for information, and aren't settled, since one of its two states is never stable. At a charge of 0 the defect can capture a hole from the valence-band top, which frees 3.04 eV. The atoms then move, by 0.5 amu^½ Å in mass-weighted distance, and give 0.25 eV to phonons, so the emission peaks at 2.79 eV. Of that relaxation, 0.18 eV is the correction for the cell's size, mostly for the ions' polarisation beyond it. The motion and its forces are only those within the cell. They relax too little within the cell for the phonons' energy to be told from noise, but by a classical estimate the band is 0.27 eV wide at half its height at 300 K. As it came, that energy is 86 meV, for a Huang–Rhys factor of 2.9, which is only for information. The two states' parabolas cross 7.8 eV up, which is the classical barrier to capture without light. Any error in HSE06's gap passes into these energies. This capture is at the level (+1/0), 3.04 eV above the valence-band top and 0.27 eV below the conduction-band bottom. That isn't among the levels above, since the state at a charge of 0 misses being stable by 0.07 eV where it comes nearest. In that state the electron traps itself. 26% of its orbital is on one Ti, with 57% in all on six more Ti, up to 6.6 Å away. The first Ti's 6 bonds to O, of 1.88 to 2.11 Å, lengthen by between 0.00 and 0.04 Å.", "With the Fermi level at the valence-band top, the formation energy is 1.79 eV at a charge of 0. By these runs that charge is never stable.", "H₂ is taken as no richer than at 1000 K and 1 bar, and all else is at 0 K. Steam and hydrogen's other gaseous compounds are counted only as solids at 0 K, so in a crystal that hydrogen reduces easily the true formation energy is higher. With the Fermi level less than 1.25 eV above the valence-band top its energy is below zero, so it would form until it had pushed the Fermi level back.", "The level (+1/−1) lies inside r²SCAN's own conduction band, and would leave the gap if it moved with that edge to HSE06's. Only its likeliest places were calculated, so a lower one may have been missed. Only the nearest neighbours are listed, so longer bonds may be left out. In such a compound of Pb and Ti, HSE06's gap may be too wide as well as too narrow, and the levels' depths err with it. The edges' error also passes into the formation energies of charged states, and of those with a shallow or localised carrier."]}, "run_times": {"this_property": ["Our DFT code, r²SCAN single point (22 atoms, 36 k-points): 9 s on 4 vCPUs (AMD EPYC).", "Our DFT code, HSE06 single point with band energies (22 atoms, 36 k-points, bands at 5 k-points): 2.2 min on 16 vCPUs (AMD EPYC).", "Our DFT code, r²SCAN single point with band energies (22 atoms, 80 k-points, bands at 4 k-points): 13 s on 4 vCPUs (AMD EPYC).", "Our DFT code, r²SCAN DFPT Γ-point phonons, permittivity and Born charges with their ground state (22 atoms, 60 k-points, further k-points of its own for the field's response): 64 s on 16 vCPUs (AMD EPYC).", "pydefect, finite-size charge corrections, 18 runs: 2 to 6 s each on 4 vCPUs (AMD EPYC), summing to 58 s.", "Its runs, timed or not, include those on the perfect crystal, and any on an element, but not those behind its hull of competing phases."]}}